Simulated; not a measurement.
{"formula": "Ta2FeCoIr2Zn2", "space_group": "P-4m2", "property": "Bader charges", "method": {"name": "r²SCAN, with Bader's analysis of the density", "program": "our DFT code", "known_error": "In our tests on over 100 crystals, our DFT code's and VASP's mean charges of an element differed by 0.01 e in the median, and by about 0.3 e at most, in perchlorates, where our DFT code's match a calculation with all the electrons."}, "notes": ["A Bader charge is not an oxidation state: in a salt it's usually smaller, and in an alloy it also counts how the atoms share the space.", "Our own script averages the atoms' charges, and gives any maximum of the density on a bond between two like atoms of a non-metal or metalloid to those atoms.", "Electrons between the atoms, as in an electride, count as an atom's unless the density has a maximum there.", "The values leave out spin–orbit coupling.", "The remaining notes are on the crystal's structure and ground state.", "r²SCAN puts the magnetic metals Cr, Fe and Co too low in energy beside many of their compounds, so one that has been made can seem unstable, most of all where that element is among its competing phases.", "r²SCAN can give a metal moments that are too large, or that the real one lacks, and can choose the wrong order."], "structure": {"cell": {"a": 4.31, "c": 6.087}, "sites": [["Ta", "2g", 0, 0.5, 0.2486], ["Fe", "1a", 0, 0, 0], ["Co", "1c", 0.5, 0.5, 0.5], ["Ir", "1b", 0.5, 0.5, 0], ["Ir", "1d", 0, 0, 0.5], ["Zn", "2g", 0, 0.5, 0.7487]], "relaxed_in": "r²SCAN", "starting_structure": "a calculated one from the Open Quantum Materials Database"}, "values": {"mean_charges_e": {"Ta": 1.39, "Fe": -0.02, "Co": -0.17, "Ir": -1.59, "Zn": 0.29}, "mean_basin_volumes_Å3": {"Ta": 12.9, "Fe": 12.2, "Co": 12.4, "Ir": 20.3, "Zn": 11.1}}, "ground_state": {"method": "r²SCAN", "program": "our DFT code", "energy_above_hull_meV_per_atom": 44, "magnetic_order": "antiferromagnetic"}, "run_times": {"this_property": ["Our DFT code, r²SCAN single point with Bader charges (16 atoms, 384 k-points, spin-polarised): 2.9 min on 16 vCPUs (AMD EPYC)."]}}